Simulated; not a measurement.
{"formula": "Li3Sc2TiS6", "space_group": "C2/m", "property": "altermagnetism and spin splitting", "method": {"name": "r²SCAN", "program": "dft", "known_error": "Its classing of a given order agreed with a second analysis for all 137 antiferromagnets in our tests, so it is as sure as the calculated order and structure."}, "notes": ["These values belong to the calculated collinear order, which may well not be the real one, and another order would have others.", "The remaining notes are on the crystal's structure and ground state.", "r²SCAN can choose the wrong magnetic order, or give one to a crystal that really has none."], "caution": "The crystal's structure or ground state is in some doubt; see the notes after the results.", "values": {"is_altermagnet": false, "largest_spin_moment_within_a_sphere_μB": 0.74}, "structure": {"cell": {"a": 6.322, "b": 10.936, "c": 6.413, "beta": 108.78}, "sites": [["Li", "2a", 0, 0, 0], ["Li", "4g", 0, 0.3342, 0], ["Sc", "4h", 0, 0.1698, 0.5], ["Ti", "2d", 0, 0.5, 0.5], ["S", "4i", 0.2544, 0, 0.7339], ["S", "8j", 0.2447, 0.3367, 0.7402]], "relaxed_in": "r²SCAN", "starting_structure": "a calculated one from the Alexandria database"}, "ground_state": {"method": "r²SCAN", "program": "dft", "energy_above_hull_meV_per_atom": 18, "magnetic_order": "antiferromagnetic"}, "notes_on_the_results": {"notes": ["In the calculated order, spins are opposed in 2/3 of the Ti–Ti pairs at 6.32 Å and in all at 6.41 Å. The real crystal's pattern can be another.", "It isn't an altermagnet, since a translation takes one spin's atoms to the other's, which makes the two spins' bands the same at every k-point. None of the orders that were searched is one.", "The remaining notes are on the crystal's structure and ground state.", "Calculated moments can open a gap as narrow as this crystal's in one that is really a metal, as r²SCAN's do in TaSe₂, though a real gap may also be wider."]}}